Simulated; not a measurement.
{"formula": "Sr2CuRhO6", "space_group": "I4/m", "property": "Bader charges", "method": {"name": "r²SCAN, with Bader's analysis of the density", "program": "our DFT code", "known_error": "In our tests on over 100 crystals, our DFT code's and VASP's mean charges of an element differed by 0.01 e in the median, and by about 0.3 e at most, in perchlorates, where our DFT code's match a calculation with all the electrons."}, "notes": ["A Bader charge is not an oxidation state: in a salt it's usually smaller, and in an alloy it also counts how the atoms share the space.", "Our own script averages the atoms' charges, and gives any maximum of the density on a bond between two like atoms of a non-metal or metalloid to those atoms.", "Electrons between the atoms, as in an electride, count as an atom's unless the density has a maximum there.", "The remaining notes are on the crystal's structure and ground state.", "Without a U, r²SCAN can turn an insulating oxide or halide with moments into a metal.", "r²SCAN can give a metal moments that are too large, or that the real one lacks, and can choose the wrong order."], "caution": "The crystal's structure or ground state is in some doubt; see the notes after the results.", "values": {"mean_charges_e": {"Sr": 1.64, "Cu": 1.36, "Rh": 1.87, "O": -1.08}, "mean_basin_volumes_Å3": {"Sr": 15.4, "Cu": 7.9, "Rh": 9.7, "O": 11.9}}, "structure": {"cell": {"a": 5.428, "c": 8.123}, "sites": [["Sr", "4d", 0, 0.5, 0.25], ["Cu", "2a", 0, 0, 0], ["Rh", "2b", 0, 0, 0.5], ["O", "4e", 0, 0, 0.2603], ["O", "8h", 0.203, 0.3005, 0]], "relaxed_in": "r²SCAN", "starting_structure": "a calculated one from the Alexandria database"}, "ground_state": {"method": "r²SCAN", "program": "our DFT code", "energy_above_hull_meV_per_atom": 25, "magnetic_order": "ferromagnetic"}, "notes_on_the_results": {"notes": ["The remaining notes are on the crystal's structure and ground state.", "The crystal's relaxation began in space group C2/m with 10 atoms in the primitive cell, and ended within 0.03 Å of the higher symmetry of space group I4/m.", "The ground state leaves out spin–orbit coupling, which is strong on Rh, and can change or remove the moments, and with them the order and any gap."]}, "run_times": {"this_property": ["Our DFT code, r²SCAN single point with Bader charges (20 atoms, 360 k-points, spin-polarised): 83 s on 16 vCPUs (AMD EPYC)."]}}